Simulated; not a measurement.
{"formula": "Sr3Rh2P", "space_group": "R-3c", "property": "electric field gradients and quadrupole couplings", "method": {"name": "r²SCAN", "program": "dft", "known_error": "In our tests on 74 crystals, 83 quadrupole couplings of various elements lay typically 10% from the measured ones, and within 25% four times in five, though small ones can be far off."}, "notes": ["The gradients are for atoms at rest. Vzz is the tensor's principal value of largest size. A coupling is the size of eQVzz/h, for the isotope's tabulated quadrupole moment Q (Stone, IAEA, INDC(NDS)-0833, 2021)."], "caution": "Some of these results are doubtful; see the notes after them.", "structure": {"cell": {"a": 8.872, "c": 14.131}, "sites": [["Sr", "18e", 0.327, 0, 0.25], ["Rh", "12c", 0, 0, 0.1576], ["P", "6b", 0, 0, 0]], "relaxed_in": "r²SCAN", "starting_structure": "a calculated one from the Open Quantum Materials Database"}, "values": {"sites": {"Sr": {"Vzz_1e21_V_per_m2": 8.12, "asymmetry": 0.12, "Vzz_axis": "at 76° to its shortest bond (to Rh)", "isotope": "87Sr", "quadrupole_coupling_size_MHz": 59.9, "highest_NQR_line_MHz": 9.97}, "Rh": {"Vzz_1e21_V_per_m2": -8.88, "asymmetry": 0.0}, "P": {"Vzz_1e21_V_per_m2": -5.93, "asymmetry": 0.0}}}, "ground_state": {"method": "r²SCAN", "program": "dft", "energy_above_hull_meV_per_atom": 17, "magnetic_order": "none"}, "notes_on_the_results": {"notes": ["Among the atoms of Sr, Vzz lies along 3 different directions.", "At Rh and P, a coarser mesh of k-points may change the gradient by up to a quarter, or by 0.04 × 10²¹ V/m² where it is small."]}, "run_times": {"this_property": ["r²SCAN single point with electric field gradients (12 atoms, 9×9×9 k-mesh): 16 s on 16 vCPUs (Intel Xeon).", "r²SCAN single point with electric field gradients (12 atoms, 7×7×7 k-mesh): 31 s on 4 vCPUs (Intel Xeon).", "Together these used 6.3 vCPU-minutes."]}}